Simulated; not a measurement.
{"subject": "A step of wet etching: the Ge–Si bond of Ge(OH)–Si at a corner of a ten-atom cage cut from silicon and capped with H, as on a (111) face, with Si elsewhere, attacked in water by peracetic acid, as an oxidant, with 3 further water molecules", "context": "The cluster is a free molecule that stands for one site of SiGe, with no lattice to hold it. The etchant is met in mixtures of HF, H₂O₂ and acetic acid. Clusters and etchants are crossed systematically, so this needn't be a workable etch, and one step's rate isn't a film's etch rate.", "cluster_smiles": "[OH][Ge:1]12[SiH2][SiH]3[SiH2][SiH]([SiH2][SiH]([SiH2]3)[SiH2:2]1)[SiH2]2", "etchant_smiles": "[OH:3][O:4]C(C)=O", "numbered_atoms": "1 is the centre, 2 leaves it, and 3 or an atom like it attacks, and parts from 4. Protons on N, O, S and halogens are free to move, so the names are of the starting forms.", "total_charge": 0, "method": {"search": "A learned potential (OrbMol-v2), with a correction for the solvent that we fitted to DFT, searched at random for the complexes, intermediates and saddles, with protons passing directly or by way of the other molecules. It kept only paths on which the named etchant breaks the named bond, though a water may bind the centre too, and which leave the cluster's other bonds whole. So an attack by another of the molecules, on another bond or on a capping group may be faster. Most of that search ran on a quicker network that we taught to copy the potential, which then refined the lowest. All structures are closed shells, so no path by way of radicals, or of the solid's own electrons and holes, was searched.", "structures_and_vibrations": "B3LYP-D4 in PySCF, in a C-PCM continuum of water with SMD's radii (but at least 2 Å for metals), then converged the lowest candidates, followed each saddle downhill to both its ends by relaxations in short steps, and gave the vibrations, by differences of its forces. Its basis is def2-SVP on H to F, and def2-TZVP on heavier atoms without the main groups' f functions, with diffuse functions on N, chalcogens and halogens. Every structure, vibration and energy here is from DFT or beyond. ", "energies": "Final energies are single points by PySCF, in the def2-TZVPD basis with density fitting, in SMD's continuum of water at 25 °C, with SMD18's radii for Br and I and at least 2 Å for each metal. Elements past Kr have def2's scalar-relativistic core potentials, and there is no other relativity, no spin–orbit coupling and no counterpoise correction. The second continuum is C-PCM, with 1.2 times the van der Waals radii (1.32 Å for H, and at least 2.4 Å for metals) and no surface tensions. The values in a vacuum are on the same structures. There most ions with two or more negative charges don't bind their last electrons, which only the basis holds in.", "charges_and_bond_orders": "Charges, Wiberg's bond orders (both in intrinsic atomic orbitals) and frontier levels are ωB97M-V's in SMD. Atoms are numbered by their lines in that point's own structure, and angles are in degrees.", "free_energies": "A free energy adds to each method's energy the zero-point and thermal terms of a rigid rotor and harmonic oscillator, with Grimme's free-rotor entropy for soft modes, at 1 mol/L. Each state is the lowest arrangement that was found for it, with no symmetry number or entropy of conformers, so values are for one bond. Changes of conformer and of hydrogen bonds, the moves of protons away from an intermediate's centre or within the reactants' and products' complexes, and a metal's uptake of water are all taken to be fast.", "barriers_and_rates": "The barrier is the largest rise in free energy along the path, from the separate reactants, their complex, or any intermediate that is reached before that rise's top. B3LYP-D4, with estimated thermal terms, judges which minima off the path are so reached. But where such a minimum seemed deep enough to raise the barrier, and its way in lay within about 30 kJ/mol of that top, ωB97M-V at 25 °C settles it for all methods. Every method's barrier is along the path that is lowest by ωB97M-V, which needn't be its own lowest. Rates are Eyring's, with no tunnelling or recrossing. The continuum is that of pure water at 25 °C at every temperature, which is a rough stand-in for a hot or concentrated bath, and its own entropy is counted in the energy. Bringing molecules together costs a gas's entropy here, so a barrier from the separate reactants probably grows too fast with temperature, by roughly 15 kJ/mol in 100 K, and these rates give no reliable activation energy."}, "known_errors": "These calculations missed their check against measurements, in every method. On 31 measured rates of molecules in water, ωB97M-V's barriers are 13 kJ/mol (17%) off on average, which is over a hundredfold in rate. It orders 49 of 53 clearly different pairs of molecules' rates rightly, but its differences are about as far off as the measured ones are large. Against 19 etch rates of Si, Ge and their compounds, each taken as one site's barrier, it's 27 kJ/mol (30%) off, and orders only 16 of 21 clear pairs rightly, so it doesn't predict selectivities. Its 22 activation energies are 30 kJ/mol (51%) too low on average. No molecule tested an oxidation, fluoride's attack on Si, or any bond of Si or Ge but Si–O, and nothing tested HfO₂, ZrO₂, a low-k film or any III–V compound but AlN. For bonds of Ge, ωB97M-V rightly makes SiGe slower than Si in TMAH, but with a barrier 40 kJ/mol (46%) too high. That of Ge in H₂O₂ is 57 (83%) too high, which wrongly makes it slower than Si there, though it really etches far faster. In our oxidations by peroxides, ωB97M-V is on average 14 kJ/mol (about 12% of the barrier) above CCSD(T) at 100 highest saddles whose O–O is over 1.7 Å, by up to 49, but on average level with it at 292 shorter ones. So a barrier with a long O–O is probably too high, and its choice between two mechanisms with unlike O–O lengths is unreliable. The products' complex is the lowest oxidised form that was found, which may lie further steps beyond the last saddle. In our own tests, three new searches in place of the one, with an earlier and less thorough way of following them up, moved 102 barriers by 4 kJ/mol (6%) on average, 13 of them by over 10, and by at most 26. Converging and vibrating the structures again in a triple-zeta basis on every atom moved 21 smaller cases' barriers by 1.2 kJ/mol (1.4%) on average, and by at most 4. The forces leave out the grid's response. Adding it, on a finer grid, moved 34 structures' free energies by 0.3 kJ/mol on average (0.4% of a typical barrier), and by at most 3.", "separate_reactants": {"about": "The zero of every level is the cluster alone at 1 mol/L, and the etchant together with its waters at 1 mol/L, each in the continuum.", "cluster": {"centre": "Ge2", "centre's_charge": 0.35, "centre's_neighbours": [{"atoms": "Ge2–Si10", "group": "SiH₂(Si), which leaves", "length_ang": 2.397, "bond_order": 0.97, "charge": 0.27}, {"atoms": "Ge2–O1", "group": "OH", "length_ang": 1.847, "bond_order": 0.74, "charge": -0.88, "hydrogen_bonds_accepted": 0, "angle_from_the_leaving_atom": 105}, {"atoms": "Ge2–Si3", "group": "SiH₂(Si)", "length_ang": 2.404, "bond_order": 0.95, "charge": 0.25, "angle_from_the_leaving_atom": 110}, {"atoms": "Ge2–Si11", "group": "SiH₂(Si)", "length_ang": 2.404, "bond_order": 0.95, "charge": 0.25, "angle_from_the_leaving_atom": 110}], "highest_filled_eV": -9.034, "lowest_empty_eV": 0.162}, "etchant_with_its_waters": {"molecules": "C₂H₄O₃ + 3 H₂O", "highest_filled_eV": -11.032}}, "mechanism": "oxidation in several steps", "lowest_path_found": [{"point": "the reactants' complex", "molecules": "GeSi₉H₁₆O + C₂H₄O₃ + 3 H₂O", "free_energy_at_25_C_kJ_per_mol": {"ωB97M-V": 12.6, "PBE0-D3(BJ)": 9.8, "r²SCAN-D4": 14.3, "LC-ωPBE-D3(BJ)": 9.3, "ωB97M-V in C-PCM": 21.7}, "energy_without_thermal_terms_by_ωB97M-V_kJ_per_mol": -42.6, "centre": "Ge2", "centre's_charge": 0.32, "centre's_neighbours": [{"atoms": "Ge2–Si10", "group": "SiH₂(Si), which leaves", "length_ang": 2.396, "bond_order": 0.97, "charge": 0.28}, {"atoms": "Ge2–O1", "group": "OH", "length_ang": 1.858, "bond_order": 0.71, "charge": -0.78, "hydrogen_bonds_accepted": 2, "angle_from_the_leaving_atom": 107}, {"atoms": "Ge2–Si3", "group": "SiH₂(Si)", "length_ang": 2.401, "bond_order": 0.96, "charge": 0.26, "angle_from_the_leaving_atom": 113}, {"atoms": "Ge2–Si11", "group": "SiH₂(Si)", "length_ang": 2.406, "bond_order": 0.96, "charge": 0.25, "angle_from_the_leaving_atom": 109}], "imaginary_modes_counted_as_real_per_cm": ["34i"]}, {"point": "saddle 1", "what": "Between the two ends of its descents, Si10–O12 forms.", "unstable_mode_per_cm": "73i", "that_mode_mostly_changes": ["Si10–O12"], "free_energy_at_25_C_kJ_per_mol": {"ωB97M-V": 77.3, "PBE0-D3(BJ)": 74.7, "r²SCAN-D4": 68.8, "LC-ωPBE-D3(BJ)": 80.0, "ωB97M-V in C-PCM": 81.3}, "energy_without_thermal_terms_by_ωB97M-V_kJ_per_mol": 14.7, "centre": "Ge2", "centre's_charge": 0.28, "centre's_neighbours": [{"atoms": "Ge2–Si10", "group": "SiH₂(Si), which leaves", "length_ang": 2.393, "bond_order": 0.95, "charge": 0.37}, {"atoms": "Ge2–O1", "group": "OH₂", "length_ang": 1.922, "bond_order": 0.6, "charge": -0.68, "hydrogen_bonds_accepted": 0, "angle_from_the_leaving_atom": 115}, {"atoms": "Ge2–Si3", "group": "SiH₂(Si)", "length_ang": 2.4, "bond_order": 0.97, "charge": 0.28, "angle_from_the_leaving_atom": 113}, {"atoms": "Ge2–Si11", "group": "SiH₂(Si)", "length_ang": 2.401, "bond_order": 0.97, "charge": 0.28, "angle_from_the_leaving_atom": 113}], "other_changing_bonds": [{"atoms": "Si10–O12", "length_ang": 2.557, "bond_order": 0.1}]}, {"point": "intermediate 1", "what": "an intermediate with the bond whole", "molecules": "GeSi₉C₂H₂₀O₄ + 3 H₂O", "free_energy_at_25_C_kJ_per_mol": {"ωB97M-V": 53.3, "PBE0-D3(BJ)": 51.7, "r²SCAN-D4": 43.1, "LC-ωPBE-D3(BJ)": 65.8, "ωB97M-V in C-PCM": 53.5}, "energy_without_thermal_terms_by_ωB97M-V_kJ_per_mol": -8.0, "centre": "Ge2", "centre's_charge": 0.21, "centre's_neighbours": [{"atoms": "Ge2–Si10", "group": "SiH₂(O)(Si), which leaves", "length_ang": 2.408, "bond_order": 0.88, "charge": 0.58}, {"atoms": "Ge2–O1", "group": "OH₂", "length_ang": 1.968, "bond_order": 0.55, "charge": -0.68, "hydrogen_bonds_accepted": 0, "angle_from_the_leaving_atom": 116}, {"atoms": "Ge2–Si3", "group": "SiH₂(Si)", "length_ang": 2.406, "bond_order": 0.97, "charge": 0.27, "angle_from_the_leaving_atom": 115}, {"atoms": "Ge2–Si11", "group": "SiH₂(Si)", "length_ang": 2.406, "bond_order": 0.97, "charge": 0.27, "angle_from_the_leaving_atom": 114}]}, {"point": "saddle 2", "what": "Between the two ends of its descents, Ge2–O12 forms, Ge2–Si10 breaks and O12–O13 breaks.", "unstable_mode_per_cm": "436i", "that_mode_mostly_changes": ["O12–O13", "Ge2–O12"], "free_energy_at_25_C_kJ_per_mol": {"ωB97M-V": 73.3, "PBE0-D3(BJ)": 62.9, "r²SCAN-D4": 35.0, "LC-ωPBE-D3(BJ)": 98.9, "ωB97M-V in C-PCM": 75.4}, "energy_without_thermal_terms_by_ωB97M-V_kJ_per_mol": 16.5, "centre": "Ge2", "centre's_charge": 0.21, "centre's_neighbours": [{"atoms": "Ge2–Si10", "group": "SiH₂(O)(Si), which leaves", "length_ang": 2.498, "bond_order": 0.7, "charge": 0.63}, {"atoms": "Ge2–O1", "group": "OH₂", "length_ang": 1.977, "bond_order": 0.54, "charge": -0.68, "hydrogen_bonds_accepted": 0, "angle_from_the_leaving_atom": 122}, {"atoms": "Ge2–Si3", "group": "SiH₂(Si)", "length_ang": 2.41, "bond_order": 0.97, "charge": 0.27, "angle_from_the_leaving_atom": 114}, {"atoms": "Ge2–Si11", "group": "SiH₂(Si)", "length_ang": 2.415, "bond_order": 0.96, "charge": 0.27, "angle_from_the_leaving_atom": 112}, {"atoms": "Ge2–O12", "group": "O(O)(Si)", "length_ang": 2.628, "bond_order": 0.15, "charge": -0.54, "hydrogen_bonds_accepted": 1, "angle_from_the_leaving_atom": 41}], "other_changing_bonds": [{"atoms": "O12–O13", "length_ang": 1.6, "bond_order": 0.79}]}, {"point": "the products' complex", "molecules": "GeSi₉H₁₆O₂ + C₂H₄O₂ + 3 H₂O", "free_energy_at_25_C_kJ_per_mol": {"ωB97M-V": -411.6, "PBE0-D3(BJ)": -393.2, "r²SCAN-D4": -400.0, "LC-ωPBE-D3(BJ)": -406.2, "ωB97M-V in C-PCM": -407.2}, "energy_without_thermal_terms_by_ωB97M-V_kJ_per_mol": -476.7, "centre": "Ge2", "centre's_charge": 0.84, "centre's_neighbours": [{"atoms": "Ge2–Si10", "group": "SiH₂(O)(Si), which leaves", "length_ang": 3.257, "bond_order": 0, "charge": 0.86}, {"atoms": "Ge2–O1", "group": "OH", "length_ang": 1.813, "bond_order": 0.79, "charge": -0.83, "hydrogen_bonds_accepted": 1}, {"atoms": "Ge2–Si3", "group": "SiH₂(Si)", "length_ang": 2.403, "bond_order": 0.94, "charge": 0.25}, {"atoms": "Ge2–Si11", "group": "SiH₂(Si)", "length_ang": 2.409, "bond_order": 0.94, "charge": 0.25}, {"atoms": "Ge2–O12", "group": "O(Si)", "length_ang": 1.842, "bond_order": 0.66, "charge": -0.95, "hydrogen_bonds_accepted": 1}]}], "barrier": {"at_25_C_kJ_per_mol": {"ωB97M-V": 77.3, "PBE0-D3(BJ)": 74.7, "r²SCAN-D4": 68.8, "LC-ωPBE-D3(BJ)": 98.9, "ωB97M-V in C-PCM": 81.3}, "range_over_the_methods_kJ_per_mol": 30.1, "that_range_as_percent_of_ωB97M-V's_barrier": 39, "by_ωB97M-V_it_runs": "from the separate reactants to saddle 1", "its_parts_by_ωB97M-V_kJ_per_mol": {"energy_in_a_vacuum": 3.9, "the_continuum": 10.9, "zero_point_energy": 3.3, "thermal_enthalpy": -1.5, "minus_T_times_entropy": 60.7}, "the_same_rise_by_the_structures'_B3LYP-D4_kJ_per_mol": 70.1}, "rates": [{"celsius": 25, "barrier_by_ωB97M-V_kJ_per_mol": 77.3, "log10_of_the_rate_per_second_with_1_mol_per_L_of_etchant": {"ωB97M-V": -0.7, "PBE0-D3(BJ)": -0.3, "r²SCAN-D4": 0.7, "LC-ωPBE-D3(BJ)": -4.5, "ωB97M-V in C-PCM": -1.4}, "log10_of_the_dilute_rate_constant_from_the_separate_reactants_by_ωB97M-V_L_per_mol_s": -0.7}, {"celsius": 80, "barrier_by_ωB97M-V_kJ_per_mol": 89.1, "log10_of_the_rate_per_second_with_1_mol_per_L_of_etchant": {"ωB97M-V": -0.3, "PBE0-D3(BJ)": 0.1, "r²SCAN-D4": 0.9, "LC-ωPBE-D3(BJ)": -3.3, "ωB97M-V in C-PCM": -0.9}}], "another_path": {"mechanism": "oxidation in several steps", "points": ["the reactants' complex", {"point": "saddle 3", "what": "Between the two ends of its descents, Si10–O12 forms.", "unstable_mode_per_cm": "64i", "that_mode_mostly_changes": ["Si10–O12"], "free_energy_at_25_C_kJ_per_mol": {"ωB97M-V": 78.9, "PBE0-D3(BJ)": 71.0, "r²SCAN-D4": 67.6, "LC-ωPBE-D3(BJ)": 80.2, "ωB97M-V in C-PCM": 83.6}, "energy_without_thermal_terms_by_ωB97M-V_kJ_per_mol": 18.8, "centre": "Ge2", "centre's_charge": 0.32, "centre's_neighbours": [{"atoms": "Ge2–Si10", "group": "SiH₂(O)(Si), which leaves", "length_ang": 2.397, "bond_order": 0.94, "charge": 0.38}, {"atoms": "Ge2–O1", "group": "OH", "length_ang": 1.864, "bond_order": 0.69, "charge": -0.8, "hydrogen_bonds_accepted": 1, "angle_from_the_leaving_atom": 114}, {"atoms": "Ge2–Si3", "group": "SiH₂(Si)", "length_ang": 2.4, "bond_order": 0.97, "charge": 0.26, "angle_from_the_leaving_atom": 113}, {"atoms": "Ge2–Si11", "group": "SiH₂(Si)", "length_ang": 2.405, "bond_order": 0.96, "charge": 0.25, "angle_from_the_leaving_atom": 111}], "other_changing_bonds": [{"atoms": "Si10–O12", "length_ang": 2.379, "bond_order": 0.15}], "other_imaginary_modes_counted_as_real_per_cm": ["72i"]}, {"point": "intermediate 2", "what": "an intermediate with the bond whole", "molecules": "GeSi₉C₂H₁₉O₄⁻ + H₃O⁺ + 2 H₂O", "free_energy_at_25_C_kJ_per_mol": {"ωB97M-V": 69.4, "PBE0-D3(BJ)": 66.0, "r²SCAN-D4": 54.8, "LC-ωPBE-D3(BJ)": 81.5, "ωB97M-V in C-PCM": 71.6}, "energy_without_thermal_terms_by_ωB97M-V_kJ_per_mol": 2.5, "centre": "Ge2", "centre's_charge": 0.26, "centre's_neighbours": [{"atoms": "Ge2–Si10", "group": "SiH₂(O)(Si), which leaves", "length_ang": 2.416, "bond_order": 0.88, "charge": 0.54}, {"atoms": "Ge2–O1", "group": "OH", "length_ang": 1.897, "bond_order": 0.65, "charge": -0.79, "hydrogen_bonds_accepted": 1, "angle_from_the_leaving_atom": 115}, {"atoms": "Ge2–Si3", "group": "SiH₂(Si)", "length_ang": 2.404, "bond_order": 0.97, "charge": 0.26, "angle_from_the_leaving_atom": 112}, {"atoms": "Ge2–Si11", "group": "SiH₂(Si)", "length_ang": 2.406, "bond_order": 0.96, "charge": 0.26, "angle_from_the_leaving_atom": 115}]}, {"point": "saddle 4", "what": "Between the two ends of its descents, H44 moves from O19 to O1.", "unstable_mode_per_cm": "498i", "that_mode_mostly_changes": ["O1–H44", "O19–H44"], "free_energy_at_25_C_kJ_per_mol": {"ωB97M-V": 65.5, "PBE0-D3(BJ)": 61.7, "r²SCAN-D4": 50.1, "LC-ωPBE-D3(BJ)": 77.4, "ωB97M-V in C-PCM": 66.9}, "energy_without_thermal_terms_by_ωB97M-V_kJ_per_mol": 3.8, "note": "By ωB97M-V, with the thermal terms, it lies under a neighbouring minimum, and so is no barrier from that side.", "centre": "Ge2", "centre's_charge": 0.24, "centre's_neighbours": [{"atoms": "Ge2–Si10", "group": "SiH₂(O)(Si), which leaves", "length_ang": 2.415, "bond_order": 0.88, "charge": 0.56}, {"atoms": "Ge2–O1", "group": "OH", "length_ang": 1.921, "bond_order": 0.61, "charge": -0.75, "hydrogen_bonds_accepted": 1, "angle_from_the_leaving_atom": 114}, {"atoms": "Ge2–Si3", "group": "SiH₂(Si)", "length_ang": 2.405, "bond_order": 0.97, "charge": 0.27, "angle_from_the_leaving_atom": 113}, {"atoms": "Ge2–Si11", "group": "SiH₂(Si)", "length_ang": 2.405, "bond_order": 0.97, "charge": 0.26, "angle_from_the_leaving_atom": 115}], "other_changing_bonds": [{"atoms": "O1–H44", "length_ang": 1.257, "bond_order": 0.38}, {"atoms": "O19–H44", "length_ang": 1.167, "bond_order": 0.46}]}, "intermediate 1", "saddle 2", "the products' complex"], "barrier_at_25_C_kJ_per_mol": {"ωB97M-V": 78.9, "PBE0-D3(BJ)": 71.0, "r²SCAN-D4": 67.6, "LC-ωPBE-D3(BJ)": 98.9, "ωB97M-V in C-PCM": 83.6}}, "net_reaction": {"about": "That bond's reaction with the neutral reagent, between separate molecules in the continuum with no explicit water, each at 1 mol/L but for water, which is pure. The path's own products may differ from these, as by taking up water. Against eight measured equilibria, ωB97M-V's net reactions are 28 kJ/mol (109%) too favourable for the four in which HF replaces a borate's OH, and 6 (47%) off on average for the rest.", "smiles": "CC(=O)OO + [OH][Ge]12[SiH2][SiH]3[SiH2][SiH]([SiH2][SiH]([SiH2]3)[SiH2]1)[SiH2]2 >> CC(=O)O + [OH][Ge]12[O][SiH2][SiH]3[SiH2][SiH]([SiH2][SiH]([SiH2]3)[SiH2]1)[SiH2]2", "free_energy_at_25_C_kJ_per_mol": {"ωB97M-V": -425.6, "PBE0-D3(BJ)": -401.2, "r²SCAN-D4": -407.9, "LC-ωPBE-D3(BJ)": -418.6, "ωB97M-V in C-PCM": -423.4}, "energy_without_thermal_terms_by_ωB97M-V_kJ_per_mol": -431.5}, "other_saddles_or_held_points": {"about": "These are the structures' own B3LYP-D4 energies, with no thermal terms, above the reactants' complex. None is on the paths above.", "list": [{"between": ["the reactants' complex", "the products' complex"], "is_a_saddle": true, "energy_kJ_per_mol": 66.9, "changing_bonds_ang": ["Ge–Si 2.52", "Ge–O 2.56", "Si–O 1.83", "O–O 1.58"]}]}, "starts_in_the_search": 8175, "series": ["M(OH)–M′ in a ten-atom cage, as on a (111) face, in which what changes is the elements", "Ge(OH)–Si at a corner of a ten-atom cage cut from silicon and capped with H, as on a (111) face, with Si elsewhere with each etchant"], "structures_ang": {"the separate cluster": ["O -2.942 -2.052 1.758", "Ge -1.588 -1.069 0.973", "Si 0.101 -0.525 2.595", "Si 1.820 0.616 1.474", "Si 0.957 2.573 0.504", "Si -0.705 2.055 -1.072", "Si 0.202 0.664 -2.733", "Si 1.054 -1.309 -1.785", "Si 2.706 -0.764 -0.207", "Si -0.681 -2.491 -0.731", "Si -2.475 0.941 -0.003", "H -3.374 -1.546 2.464", "H -0.486 0.329 3.663", "H 0.617 -1.773 3.220", "H 2.897 0.975 2.442", "H 2.058 3.319 -0.167", "H 0.388 3.451 1.565", "H -1.208 3.313 -1.697", "H -0.845 0.329 -3.738", "H 1.299 1.386 -3.435", "H 1.649 -2.160 -2.857", "H 3.824 -0.055 -0.890", "H 3.255 -2.009 0.400", "H -1.745 -2.845 -1.709", "H -0.166 -3.744 -0.117", "H -3.544 0.594 -0.979", "H -3.068 1.797 1.060"], "the reactants' complex": ["O -0.443 1.931 1.316", "Ge 0.098 0.230 0.796", "Si 1.290 0.327 -1.286", "Si 1.886 -1.880 -1.824", "Si 3.309 -2.738 -0.165", "Si 2.217 -2.778 1.913", "Si 0.309 -4.136 1.742", "Si -1.153 -3.296 0.108", "Si -0.060 -3.188 -1.969", "Si -1.865 -1.140 0.705", "Si 1.574 -0.600 2.505", "O -2.291 3.201 0.020", "O -2.786 2.180 -0.850", "C -2.243 2.214 -2.085", "C -2.770 1.086 -2.918", "O -1.421 3.035 -2.438", "O 0.453 4.748 -1.258", "O 1.574 3.667 0.979", "O -1.503 1.819 3.868", "H 0.327 2.563 1.264", "H 0.448 0.914 -2.356", "H 2.500 1.175 -1.109", "H 2.589 -1.892 -3.140", "H 3.720 -4.122 -0.531", "H 4.537 -1.900 -0.079", "H 3.135 -3.333 2.950", "H 0.721 -5.519 1.373", "H -0.391 -4.200 3.055", "H -2.343 -4.189 -0.004", "H 0.302 -4.564 -2.409", "H -0.978 -2.606 -2.987", "H -2.834 -0.625 -0.292", "H -2.511 -1.143 2.045", "H 0.865 -0.595 3.814", "H 2.762 0.291 2.611", "H -1.575 2.692 0.537", "H -2.039 0.262 -2.859", "H -3.737 0.723 -2.549", "H -2.845 1.414 -3.963", "H -0.277 4.170 -1.570", "H 0.029 5.593 -1.046", "H 2.373 3.192 0.704", "H 1.220 4.080 0.149", "H -1.060 1.056 4.268", "H -1.112 1.880 2.965"], "saddle 1": ["O 0.116 2.186 -1.331", "Ge -0.715 0.773 -0.326", "Si -2.573 0.146 -1.709", "Si -3.928 -1.274 -0.423", "Si -4.655 -0.124 1.493", "Si -2.833 0.488 2.844", "Si -1.576 -1.415 3.397", "Si -0.775 -2.439 1.442", "Si -2.641 -3.135 0.199", "Si 0.726 -1.067 0.186", "Si -1.445 1.945 1.638", "O 2.430 0.296 -1.146", "O 3.647 -0.359 -0.765", "C 4.337 0.272 0.175", "C 5.568 -0.486 0.578", "O 4.006 1.350 0.661", "O 2.173 3.177 -0.206", "O 0.364 1.671 -3.809", "O 1.874 -0.506 -3.544", "H 0.965 2.580 -0.899", "H -3.294 1.380 -2.119", "H -2.068 -0.544 -2.925", "H -5.107 -1.688 -1.236", "H -5.567 -1.006 2.273", "H -5.421 1.089 1.095", "H -3.326 1.179 4.070", "H -0.442 -1.009 4.274", "H -2.432 -2.357 4.172", "H -0.033 -3.670 1.857", "H -2.206 -3.854 -1.032", "H -3.487 -4.070 0.994", "H 1.081 -1.956 -0.942", "H 1.808 -0.799 1.158", "H -0.257 2.350 2.435", "H -2.171 3.169 1.204", "H 1.338 -1.310 -3.470", "H 5.704 -1.397 -0.017", "H 6.443 0.173 0.466", "H 5.479 -0.750 1.644", "H 2.776 2.439 0.067", "H 1.926 3.631 0.614", "H 0.265 2.006 -2.338", "H 0.877 2.337 -4.293", "H 0.921 0.839 -3.819", "H 2.125 -0.261 -2.589"], "intermediate 1": ["O -0.035 2.309 -1.169", "Ge -0.637 0.702 -0.206", "Si -2.434 -0.045 -1.621", "Si -3.784 -1.504 -0.380", "Si -4.651 -0.337 1.464", "Si -2.930 0.344 2.910", "Si -1.607 -1.494 3.512", "Si -0.607 -2.321 1.556", "Si -2.393 -3.248 0.344", "Si 1.054 -0.948 0.261", "Si -1.503 1.797 1.753", "O 2.196 0.129 -0.776", "O 3.548 -0.403 -0.742", "C 4.425 0.417 -0.150", "C 5.799 -0.183 -0.133", "O 4.137 1.509 0.309", "O 2.105 3.305 -0.151", "O 0.229 1.997 -3.709", "O 1.692 -0.239 -3.461", "H 0.823 2.706 -0.782", "H -3.178 1.163 -2.072", "H -1.864 -0.716 -2.820", "H -4.905 -1.986 -1.239", "H -5.589 -1.226 2.207", "H -5.428 0.847 1.000", "H -3.513 1.050 4.088", "H -0.582 -1.025 4.490", "H -2.451 -2.502 4.219", "H 0.208 -3.504 2.001", "H -1.903 -3.974 -0.865", "H -3.207 -4.221 1.131", "H 1.283 -2.132 -0.615", "H 1.935 -0.837 1.456", "H -0.363 2.226 2.610", "H -2.211 3.018 1.280", "H 1.195 -1.067 -3.537", "H 5.820 -1.183 -0.582", "H 6.476 0.489 -0.682", "H 6.142 -0.232 0.911", "H 2.763 2.589 0.020", "H 1.917 3.695 0.717", "H 0.074 2.206 -2.181", "H 0.718 1.130 -3.737", "H -0.628 1.831 -4.131", "H 1.864 -0.133 -2.494"], "saddle 2": ["O 0.146 2.275 -1.158", "Ge -0.518 0.672 -0.210", "Si -2.255 -0.002 -1.739", "Si -3.801 -1.318 -0.571", "Si -4.716 -0.056 1.186", "Si -3.064 0.541 2.745", "Si -1.923 -1.363 3.487", "Si -0.859 -2.327 1.631", "Si -2.593 -3.141 0.273", "Si 1.013 -1.172 0.495", "Si -1.441 1.852 1.683", "O 1.975 -0.087 -0.548", "O 3.494 -0.560 -0.715", "C 4.347 0.231 -0.091", "C 5.767 -0.257 -0.232", "O 4.045 1.242 0.532", "O 2.217 3.220 0.043", "O 0.537 1.883 -3.676", "O 1.519 -0.593 -3.273", "H 0.977 2.664 -0.711", "H -2.872 1.234 -2.292", "H -1.643 -0.765 -2.860", "H -4.889 -1.749 -1.498", "H -5.765 -0.862 1.871", "H -5.371 1.168 0.644", "H -3.680 1.312 3.865", "H -0.930 -0.949 4.520", "H -2.875 -2.307 4.139", "H -0.144 -3.542 2.148", "H -2.050 -3.918 -0.878", "H -3.514 -4.044 1.022", "H 1.328 -2.431 -0.247", "H 1.814 -1.036 1.744", "H -0.336 2.192 2.621", "H -2.006 3.123 1.154", "H 0.783 -1.221 -3.332", "H 5.835 -1.185 -0.813", "H 6.356 0.535 -0.718", "H 6.174 -0.416 0.778", "H 2.815 2.461 0.247", "H 1.955 3.580 0.905", "H 0.337 2.156 -2.154", "H 1.223 2.452 -4.059", "H 0.928 0.969 -3.653", "H 1.660 -0.461 -2.308"], "the products' complex": ["O 0.257 2.642 -1.198", "Ge -0.734 1.450 -0.258", "Si -2.707 0.723 -1.421", "Si -3.875 -0.695 0.042", "Si -4.349 0.526 1.995", "Si -2.398 0.945 3.237", "Si -1.439 -1.114 3.826", "Si -0.791 -2.305 1.911", "Si -2.648 -2.648 0.509", "Si 0.929 -1.145 0.795", "Si -0.893 2.265 2.004", "O 0.313 -0.065 -0.292", "O 4.019 0.167 -0.347", "C 4.247 -0.691 -1.321", "C 4.972 -1.929 -0.878", "O 3.881 -0.494 -2.480", "O 2.950 2.444 -0.972", "O 0.227 1.970 -3.819", "O 1.087 -0.456 -2.948", "H 1.959 2.501 -1.031", "H -3.526 1.914 -1.768", "H -2.280 0.033 -2.665", "H -5.157 -1.090 -0.612", "H -5.291 -0.248 2.850", "H -5.009 1.808 1.623", "H -2.753 1.703 4.472", "H -0.254 -0.887 4.698", "H -2.443 -1.890 4.606", "H -0.267 -3.637 2.333", "H -2.209 -3.260 -0.776", "H -3.572 -3.609 1.175", "H 1.771 -2.100 0.033", "H 1.778 -0.446 1.797", "H 0.467 2.278 2.603", "H -1.396 3.660 1.896", "H 0.783 -0.376 -2.017", "H 4.311 -2.497 -0.203", "H 5.238 -2.551 -1.741", "H 5.871 -1.658 -0.306", "H 3.274 2.772 -1.824", "H 3.549 1.013 -0.667", "H 0.181 2.480 -2.177", "H -0.657 1.871 -4.204", "H 0.524 1.047 -3.603", "H 2.062 -0.421 -2.876"], "saddle 3": ["O 0.584 1.798 -1.165", "Ge -0.288 0.652 0.019", "Si -2.502 0.463 -0.889", "Si -3.866 -0.634 0.670", "Si -3.891 0.561 2.691", "Si -1.731 0.685 3.604", "Si -0.869 -1.481 3.870", "Si -0.731 -2.549 1.783", "Si -2.936 -2.762 1.004", "Si 0.807 -1.463 0.289", "Si -0.349 1.845 2.106", "O 2.475 -0.586 -1.163", "O 3.720 -0.345 -0.497", "C 3.949 0.921 -0.165", "C 5.259 1.084 0.549", "O 3.184 1.847 -0.411", "O 0.664 1.500 -3.645", "O -1.442 0.437 -4.780", "O 2.695 -0.019 -3.673", "H 1.551 1.778 -0.951", "H -3.007 1.825 -1.212", "H -2.458 -0.326 -2.151", "H -5.253 -0.734 0.129", "H -4.799 -0.126 3.653", "H -4.429 1.932 2.463", "H -1.784 1.404 4.910", "H 0.482 -1.385 4.497", "H -1.739 -2.239 4.814", "H -0.239 -3.939 2.052", "H -2.971 -3.504 -0.289", "H -3.776 -3.522 1.974", "H 0.752 -2.383 -0.873", "H 2.016 -1.493 1.147", "H 1.035 1.960 2.645", "H -0.862 3.221 1.861", "H 2.665 -0.288 -2.689", "H 5.810 0.138 0.620", "H 5.861 1.833 0.013", "H 5.056 1.472 1.559", "H 1.472 0.858 -3.750", "H 0.543 1.612 -2.604", "H -1.207 -0.060 -5.581", "H -1.896 -0.206 -4.211", "H -0.152 1.060 -4.048", "H 2.598 -0.842 -4.177"], "intermediate 2": ["O -2.200 0.854 0.524", "Ge -0.477 0.191 0.959", "Si 0.603 2.232 1.626", "Si 2.602 1.743 2.745", "Si 2.118 0.418 4.623", "Si 1.165 -1.628 3.975", "Si 2.548 -2.699 2.414", "Si 2.721 -1.337 0.508", "Si 3.938 0.531 1.247", "Si 0.674 -0.912 -0.857", "Si -0.865 -1.196 2.887", "O -0.907 -0.514 -1.861", "O -0.705 -0.774 -3.270", "C -0.643 0.341 -4.003", "C -0.363 0.039 -5.443", "O -0.794 1.465 -3.547", "O -3.457 -1.035 -1.150", "O -4.558 1.161 -2.309", "O -2.342 2.232 -1.539", "H -2.782 0.120 0.234", "H -0.344 2.978 2.500", "H 0.861 3.068 0.420", "H 3.253 3.012 3.187", "H 3.378 0.158 5.376", "H 1.194 1.145 5.540", "H 0.920 -2.468 5.185", "H 3.864 -2.996 3.053", "H 1.929 -4.016 2.081", "H 3.666 -2.071 -0.403", "H 4.284 1.432 0.107", "H 5.224 0.179 1.919", "H 0.520 -2.373 -1.107", "H 1.489 -0.160 -1.855", "H -1.519 -2.464 2.460", "H -1.816 -0.471 3.774", "H -3.243 1.913 -1.905", "H -0.339 -1.039 -5.641", "H 0.611 0.485 -5.700", "H -1.133 0.524 -6.060", "H -2.524 -1.001 -1.483", "H -3.711 -1.969 -1.131", "H -4.649 1.075 -3.271", "H -4.303 0.262 -1.983", "H -2.225 1.675 -0.632", "H -1.665 1.888 -2.194"], "saddle 4": ["O -2.203 0.836 0.486", "Ge -0.453 0.179 0.932", "Si 0.607 2.233 1.595", "Si 2.598 1.747 2.731", "Si 2.097 0.434 4.612", "Si 1.148 -1.616 3.968", "Si 2.540 -2.697 2.422", "Si 2.725 -1.345 0.510", "Si 3.941 0.525 1.246", "Si 0.689 -0.933 -0.882", "Si -0.875 -1.188 2.865", "O -0.887 -0.542 -1.878", "O -0.691 -0.781 -3.291", "C -0.625 0.347 -4.008", "C -0.362 0.061 -5.455", "O -0.760 1.464 -3.533", "O -3.432 -1.038 -1.127", "O -4.592 1.160 -2.281", "O -2.330 2.245 -1.480", "H -2.779 0.094 0.189", "H -0.354 2.973 2.460", "H 0.869 3.062 0.387", "H 3.245 3.019 3.169", "H 3.351 0.176 5.375", "H 1.166 1.165 5.518", "H 0.889 -2.449 5.180", "H 3.852 -2.989 3.071", "H 1.922 -4.015 2.092", "H 3.674 -2.086 -0.392", "H 4.297 1.420 0.106", "H 5.221 0.173 1.929", "H 0.544 -2.397 -1.120", "H 1.511 -0.187 -1.877", "H -1.530 -2.455 2.438", "H -1.830 -0.448 3.735", "H -3.219 1.954 -1.857", "H -0.355 -1.014 -5.669", "H 0.616 0.497 -5.715", "H -1.131 0.566 -6.058", "H -2.509 -1.028 -1.490", "H -3.688 -1.968 -1.046", "H -4.691 1.070 -3.242", "H -4.316 0.268 -1.959", "H -2.225 1.595 -0.516", "H -1.662 1.913 -2.138"]}, "run_times": ["search by a learned potential (OrbMol-v2) plus a model of solvation (45 atoms): 1,435 s on 32 vCPUs (Intel Xeon).", "convergence of saddles, with the descents to their ends, by B3LYP-D4 in C-PCM water, in PySCF, 6 runs (45 atoms): 2,144 to 5,594 s each on 32 vCPUs (AMD EPYC, Intel Xeon).", "relaxation of the lowest candidates by B3LYP-D4 in C-PCM water, in PySCF, 5 runs (45 atoms): 143 to 3,115 s each on 32 vCPUs (AMD EPYC, Intel Xeon).", "vibrations by B3LYP-D4 in C-PCM water, in PySCF, 34 runs (27 to 45 atoms): 1,071 to 5,298 s each on 32 vCPUs (AMD EPYC, Intel Xeon).", "def2-TZVPD single points in PySCF, in four functionals in SMD water, and in ωB97M-V also in C-PCM and a vacuum, 10 runs (45 atoms): 1,639 to 3,393 s each on 16 vCPUs (AMD EPYC, Intel Xeon).", "search by a learned potential (OrbMol-v2) plus a model of solvation, 3 runs (18 to 28 atoms): 123 to 634 s each on 16 vCPUs (AMD EPYC, Intel Xeon).", "relaxation of the lowest candidates by B3LYP-D4 in C-PCM water, in PySCF, 2 runs (27 to 28 atoms): 99 to 503 s each on 16 vCPUs (AMD EPYC).", "relaxation of the lowest candidates by B3LYP-D4 in C-PCM water, in PySCF, 3 runs (8 to 18 atoms): 30 to 246 s each on 4 vCPUs (AMD EPYC).", "vibrations by B3LYP-D4 in C-PCM water, in PySCF (18 atoms): 214 s on 16 vCPUs (AMD EPYC).", "search by a learned potential (OrbMol-v2) plus a model of solvation, 2 runs (8 to 9 atoms): 22 to 279 s each on 4 vCPUs (AMD EPYC).", "vibrations by B3LYP-D4 in C-PCM water, in PySCF, 2 runs (8 to 9 atoms): 50 to 58 s each on 4 vCPUs (AMD EPYC).", "def2-TZVPD single points in PySCF, in four functionals in SMD water, and in ωB97M-V also in C-PCM and a vacuum, 2 runs (27 to 28 atoms): 669 to 857 s each on 8 vCPUs (AMD EPYC, Intel Xeon).", "def2-TZVPD single points in PySCF, in four functionals in SMD water, and in ωB97M-V also in C-PCM and a vacuum, 3 runs (8 to 18 atoms): 44 to 325 s each on 4 vCPUs (AMD EPYC)."]}